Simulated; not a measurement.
{"formula": "AgCuAl2Te4", "space_group": "I-42m", "property": "band gap under pressure", "method": {"name": "r²SCAN+rVV10, from cells of slightly less and more volume with the shape and atoms relaxed, at 0 K", "program": "dft", "known_error": "In our tests of r²SCAN on nine mostly stiff crystals without moments, the gap's dE/d ln V was on average 1.0 eV from the measured one and its dE/dP 7 meV per GPa, though a soft crystal's error per GPa can be many times that."}, "notes": ["The slopes leave out spin–orbit coupling, which can change them.", "The remaining notes are on the crystal's structure and ground state.", "r²SCAN+rVV10 puts Cu's and Ag's filled d levels too high, so such a compound's gap is typically 0.6 to 1.1 eV too narrow, and can close.", "With spin–orbit coupling a gap in r²SCAN+rVV10 is usually too narrow, so it needn't be nearer the real one than the gap without."], "values": {"gap_slope_with_pressure_meV_per_GPa": 67.2, "gap_slope_with_log_volume_eV": -3.71, "least_direct_gap_slope_with_log_volume_eV": -3.71, "hydrostatic_bulk_modulus_GPa": 55.2}, "structure": {"cell": {"a": 6.072, "c": 12.382}, "sites": [["Ag", "2a", 0, 0, 0], ["Cu", "2b", 0, 0, 0.5], ["Al", "4d", 0, 0.5, 0.25], ["Te", "8i", 0.2368, 0.2368, 0.3747]], "relaxed_in": "r²SCAN+rVV10", "starting_structure": "a calculated one from the Alexandria database"}, "ground_state": {"method": "r²SCAN+rVV10", "program": "dft", "energy_above_hull_meV_per_atom": 22, "band_gap_eV": 1.03, "band_gap_with_spin_orbit_eV": 0.86, "magnetic_order": "none"}, "notes_on_the_results": {"notes": ["With 2% less and more volume (steps of 0.02 in ln V), and the shape and atoms relaxed, the pressure changes by +1.16 and −1.05 GPa, which is a bulk modulus of 55.2 GPa. Each 1% of volume changes a by 0.33% and c by 0.35%.", "The r²SCAN+rVV10 gap changes by +72 meV when squeezed and by −77 meV when stretched, so dE/d ln V is −3.71 eV and dE/dP is 67.2 meV per GPa.", "The gap stays direct, so the least direct gap has nearly the same slope."]}, "run_times": {"this_property": ["r²SCAN+rVV10 relaxation in a fixed cell, 5 runs (8 atoms, 200 k-points): from 8 s (1 step) to 12 s (3 steps) on 16 vCPUs (AMD EPYC), summing to 49 s.", "r²SCAN+rVV10 single point with band energies, 3 runs (8 atoms, bands at 31 k-points): from 14 s (75 k-points) to 20 s (36 k-points) on 4 vCPUs, summing to 51 s.", "Together these used 16 vCPU-minutes."]}}